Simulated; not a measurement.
{"formula": "Rb2AgGdCl6", "space_group": "Fm-3m", "property": "electric field gradients and quadrupole couplings", "method": {"name": "r²SCAN+rVV10", "program": "dft", "known_error": "In our tests on 74 crystals, none a known magnet or with a U, 83 quadrupole couplings lay typically 10% from the measured ones, but small ones can be far off, and in four salts with nearly degenerate d orbitals Fe's Mössbauer splittings were mostly 1.6 to 3 times too large."}, "notes": ["The gradients are for atoms at rest. Vzz is the tensor's principal value of largest size. A coupling is the size of eQVzz/h, for the isotope's tabulated quadrupole moment Q (Stone, IAEA, INDC(NDS)-0833, 2021).", "Spin–orbit coupling is left out, which can move the gradients at and beside Gd. In our tests it moved some heavy elements' by next to nothing, and Bi's in Bi₂Se₃ by over half.", "The gradients are those of the magnetic state, whose order, uneven filling of the orbitals or slight distortion can give a site a gradient or an asymmetry that the structure's symmetry forbids. Where it makes a site's atoms differ, the largest is given. An NQR line leaves out the hyperfine field of that order, which would split it.", "The remaining notes are on the crystal's structure and ground state.", "The gap of a halide in r²SCAN+rVV10 is typically 25 to 35% too narrow, by our tests.", "r²SCAN+rVV10 can choose the wrong magnetic order, or give one to a crystal that really has none."], "caution": "The crystal's structure or ground state is in some doubt; see the notes after the results.", "values": {"sites": {"Rb": {"Vzz_1e21_V_per_m2": 0.0}, "Ag": {"Vzz_1e21_V_per_m2": 0.0}, "Gd": {"Vzz_1e21_V_per_m2": 0.0}, "Cl": {"Vzz_1e21_V_per_m2": 4.63, "asymmetry": 0.0, "Vzz_axis": "along ⟨100⟩ (along its bonds to Ag and Gd)", "isotope": "35Cl", "quadrupole_coupling_size_MHz": 9.14, "highest_NQR_line_MHz": 4.57}}}, "structure": {"cell": {"a": 10.606}, "sites": [["Rb", "8c", 0.25, 0.25, 0.25], ["Ag", "4a", 0, 0, 0], ["Gd", "4b", 0.5, 0.5, 0.5], ["Cl", "24e", 0.2515, 0, 0]], "relaxed_in": "r²SCAN+rVV10", "starting_structure": "a calculated one from the Materials Project"}, "ground_state": {"method": "r²SCAN+rVV10", "program": "dft", "energy_above_hull_meV_per_atom": 42, "magnetic_order": "ferromagnetic", "kind_of_order_is_decided_in_this_method": false}, "notes_on_the_results": {"notes": ["Among the atoms of Cl, Vzz lies along 3 different directions.", "By Löwdin's projections, Cl's p orbital along the axis of Vzz holds 1.79 electrons, and the two across it 1.90 each on average. These counts move charge from anions to cations, so they compare only between sites with like neighbours, and to about 0.03 electron. In our tests an imbalance of under 0.2 electron followed the gradient poorly.", "The remaining notes are on the crystal's structure and ground state.", "The magnetic order is undecided, since the lowest states are too close to rank with confidence. The spins lie 7.5 Å or more apart and hardly couple, so they would be paramagnetic at all but the lowest temperatures."]}, "run_times": {"this_property": ["r²SCAN+rVV10 single point with electric field gradients (10 atoms, 128 k-points, spin-polarised): 52 s on 4 vCPUs (Intel Xeon).", "r²SCAN+rVV10 single point (10 atoms, 128 k-points, spin-polarised): 61 s on 4 vCPUs (Intel Xeon).", "Together these used 7.5 vCPU-minutes."]}}